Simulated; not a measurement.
{"formula": "CrCoIr2", "space_group": "Cmcm", "property": "relaxed structure and formation energy", "method": {"name": "r²SCAN", "program": "dft", "known_error": "On magnetic metals in our tests, it missed measured formation enthalpies by 0.08 eV per atom and volumes by 2% on average. Its competing phases and elements may have used any of our builds. Put on one zero, their energies agreed within 0.13 meV per atom in nine of ten, but about one magnetic run in fifty ended in another state."}, "notes": ["A learned potential took the relaxation's first steps, and DFT finished it. No distortion of lower symmetry was looked for, except any that an order of spins or orbitals brings, so the crystal may be unstable against one.", "The values with spin–orbit coupling rest on a further run, with no atom moved and the spins started along c. All the others leave it out.", "The hull is built from a list of measured and predicted phases of these elements, in the same method. Most of those were relaxed by a learned potential and then loosely by DFT, which in a few left the potential's cell as it was.", "In our tests the cohesive energies of 22 transition metals missed by 0.4 eV per atom on average, and a compound carries its elements' errors in proportion.", "The states at the Fermi level are averaged over about 0.1 eV.", "The formation energy is relative to antiferromagnetic bcc Cr, ferromagnetic fcc Co (lower in r²SCAN than its usual form) and fcc Ir.", "r²SCAN puts the magnetic metals Cr, Fe and Co too low in energy beside many of their compounds, so one that has been made can seem unstable, most of all where that element is among its competing phases. In our tests, the formation energies of CoSb, Co₂P, Zr₂Co, HfCo₂, FeGe, FeSi and Cr₃Si lay about 0.1 to 0.2 eV per atom above measured ones, but those of Pt's alloys with Cr or Fe (CrPt₃, FePt, FePt₃ and Fe₃Pt) lay about as far below.", "r²SCAN can give a metal moments that are too large, or that the real one lacks, and can choose the wrong order."], "structure": {"cell": {"a": 5.457, "b": 9.062, "c": 4.238}, "sites": [["Cr", "4c", 0, 0.1609, 0.25], ["Co", "4c", 0, 0.6651, 0.25], ["Ir", "8g", 0.2455, 0.4087, 0.25]], "relaxed_in": "r²SCAN", "before_relaxation": {"source": "a calculated one from the Open Quantum Materials Database", "space_group": "Cmcm", "cell": {"a": 5.351, "b": 9.067, "c": 4.183}, "sites": [["Cr", "4c", 0, 0.1694, 0.25], ["Co", "4c", 0, 0.6674, 0.25], ["Ir", "8g", 0.2488, 0.4095, 0.25]]}}, "values": {"formation_energy_eV_per_atom": -0.138, "energy_above_hull_meV_per_atom": 49, "cohesive_energy_eV_per_atom": 5.75, "band_gap_eV": 0.0, "states_at_fermi_level_per_eV_per_atom": 0.63, "unenhanced_sommerfeld_coefficient_mJ_per_K2_per_mol_of_atoms": 1.49, "density_g_per_cm3": 15.7, "volume_Å3_per_atom": 13.1, "magnetic_order": "ferrimagnetic", "kind_of_order_is_decided_in_this_method": true, "net_moment_μB_per_formula_unit": 0.36, "formation_energy_with_spin_orbit_eV_per_atom": -0.14, "band_gap_with_spin_orbit_eV": 0.0, "states_at_fermi_level_with_spin_orbit_per_eV_per_atom": 0.65, "dimensions_of_bonding": 3, "is_polar": false, "nearest_neighbours_Å": {"Co–Ir": 2.59, "Cr–Ir": 2.61}, "neighbours": {"Cr": "8 Ir (6 at 2.61 and 2 at 2.67 Å) and 4 Co (2 at 2.64 and 2 at 2.73 Å) [anticuboctahedron]", "Co": "8 Ir (4 at 2.59, 2 at 2.61 and 2 at 2.68 Å) and 4 Cr (2 at 2.64 and 2 at 2.73 Å) [anticuboctahedron]", "Ir": "4 Co (2 at 2.59, 1 at 2.61 and 1 at 2.68 Å), 4 Cr (3 at 2.61 and 1 at 2.67 Å) and 4 Ir (1 at 2.68, 2 at 2.69 and 1 at 2.78 Å) [anticuboctahedron]"}, "shortest_distances_of_other_pairs_Å": {"Cr–Cr": 3.61, "Co–Co": 3.67}, "lowest_mixture_of_other_formulas": [{"formula": "CrIr3", "space_group": "Pm-3m", "share_of_atoms": 0.5, "formation_energy_eV_per_atom": -0.249, "structure_is_from": "the Materials Project"}, {"formula": "CrIr", "space_group": "Pmma", "share_of_atoms": 0.25, "formation_energy_eV_per_atom": -0.249, "structure_is_by_analogy": true}, {"formula": "Co", "share_of_atoms": 0.25}], "energy_above_that_mixture_meV_per_atom": 49}, "notes_on_the_results": {"notes": ["Another structure of this formula, one from OQMD in space group Pmmn, lies 2 meV per atom above the crystal, which counts as a tie, and has nearly the same volume."]}, "run_times": {"relaxation_and_ground_state": ["The learned potential PET-OMat, first guess at the structure, which DFT may not use (8 atoms): 7 s on 4 vCPUs (Intel Xeon).", "r²SCAN single point, 4 runs (8 atoms, spin-polarised): from 40 s (96 k-points) to 1.7 min (420 k-points, light settings) on 4 vCPUs (AMD EPYC), summing to 4.0 min.", "r²SCAN single point (16 atoms, 210 k-points, spin-polarised, light settings): 3.4 min on 16 vCPUs (AMD EPYC).", "r²SCAN relaxation, 8 runs (spin-polarised): from 16 s (8 atoms, 360 k-points, 6 steps) to 65 s (16 atoms, 168 k-points, 14 steps) on 16 vCPUs (AMD EPYC), summing to 4.3 min.", "r²SCAN single point, 16 runs (8 atoms, light settings): from 11 s (420 k-points) to 41 s (420 k-points, spin-polarised) on 4 vCPUs (AMD EPYC), summing to 7.1 min.", "r²SCAN single point, 20 runs (spin-polarised): from 12 s (16 atoms, 210 k-points, light settings) to 48 s (16 atoms, 240 k-points, light settings) on 16 vCPUs (AMD EPYC), summing to 7.6 min.", "r²SCAN relaxation (8 atoms, 336 k-points, spin-polarised, 10 steps): 4.0 min on 16 vCPUs (AMD EPYC).", "r²SCAN single point with band energies (8 atoms, 864 k-points, bands at 315 k-points, spin-polarised): 26 s on 16 vCPUs (AMD EPYC).", "r²SCAN single point with density of states (8 atoms, 216 k-points, 1,728-point k-mesh for the density of states, spin-polarised): 15 s on 16 vCPUs (AMD EPYC).", "r²SCAN+SOC single point with density of states (8 atoms, 216 k-points, 1,728-point k-mesh for the density of states): 50 s on 16 vCPUs (AMD EPYC).", "Together these used 6.3 vCPU-hours."]}}